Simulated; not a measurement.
{"formula": "Ba12InSi5", "space_group": "Immm", "property": "electric field gradients and quadrupole couplings", "method": {"name": "r²SCAN", "program": "dft", "known_error": "In our tests on 74 crystals, none a known magnet or with a U, 83 quadrupole couplings lay typically 10% from the measured ones, but small ones can be far off, and in four salts with nearly degenerate d orbitals Fe's Mössbauer splittings were mostly 1.6 to 3 times too large."}, "notes": ["The gradients are for atoms at rest. Vzz is the tensor's principal value of largest size. A coupling is the size of eQVzz/h, for the isotope's tabulated quadrupole moment Q (Stone, IAEA, INDC(NDS)-0833, 2021). A site's number counts its element's sites in the structure's order.", "Spin–orbit coupling is left out, which can move the gradients at and beside In. In our tests it moved some heavy elements' by next to nothing, and Bi's in Bi₂Se₃ by over half.", "The gradients are those of the magnetic state, whose order, uneven filling of the orbitals or slight distortion can give a site a gradient or an asymmetry that the structure's symmetry forbids. Where it makes a site's atoms differ, the largest is given. An NQR line leaves out the hyperfine field of that order, which would split it."], "caution": "Some of these results are doubtful; see the notes after them.", "values": {"sites": {"Ba1": {"Vzz_1e21_V_per_m2": 15.3, "asymmetry": 0.13, "isotope": "137Ba", "quadrupole_coupling_size_MHz": 87.5, "highest_NQR_line_MHz": 43.9}, "Ba2": {"Vzz_1e21_V_per_m2": 7.63, "asymmetry": 0.67, "isotope": "137Ba", "quadrupole_coupling_size_MHz": 43.5, "highest_NQR_line_MHz": 23.3}, "Ba3": {"Vzz_1e21_V_per_m2": -11.3, "asymmetry": 0.54, "isotope": "137Ba", "quadrupole_coupling_size_MHz": 64.6, "highest_NQR_line_MHz": 33.8}, "In": {"Vzz_1e21_V_per_m2": 10.7, "asymmetry": 0.39, "Vzz_axis": "along c", "isotope": "115In", "quadrupole_coupling_size_MHz": 200, "highest_NQR_line_MHz": 32.9}, "Si1": {"Vzz_1e21_V_per_m2": -3.19, "asymmetry": 0.44}, "Si2": {"Vzz_1e21_V_per_m2": 3.57, "asymmetry": 0.53}, "Si3": {"Vzz_1e21_V_per_m2": -1.76, "asymmetry": 0.94}}}, "structure": {"cell": {"a": 10.976, "b": 11.533, "c": 11.803}, "sites": [["Ba", "8l", 0, 0.2008, 0.2825], ["Ba", "8m", 0.3022, 0, 0.1756], ["Ba", "8n", 0.2161, 0.3232, 0], ["In", "2a", 0, 0, 0], ["Si", "2c", 0.5, 0.5, 0], ["Si", "4h", 0, 0.3896, 0.5], ["Si", "4j", 0.5, 0, 0.3959]], "relaxed_in": "r²SCAN", "starting_structure": "a calculated one from the Alexandria database"}, "ground_state": {"method": "r²SCAN", "program": "dft", "energy_above_hull_meV_per_atom": 60, "magnetic_order": "ferromagnetic", "kind_of_order_is_decided_in_this_method": false}, "notes_on_the_results": {"notes": ["By Löwdin's projections, In's p orbital along the axis of Vzz holds 0.68 electrons, and the two across it 0.92 each on average. These counts move charge from anions to cations, so they compare only between sites with like neighbours, and to about 0.03 electron. In our tests such counts followed large changes of a gradient, but not always those of about 10%.", "At Ba1, Ba2, Ba3, Si1, Si2 and Si3, a coarser mesh of k-points may change the gradient by up to a quarter, or by 0.04 × 10²¹ V/m² where it is small.", "Where the asymmetry is near 1, Vzz's sign and axis say little.", "The remaining notes are on the crystal's structure and ground state.", "DFT often gives a metal weak moments that the real one lacks, so this one's may not be real.", "A distortion to a lower symmetry shifts atoms by up to 0.01 Å, which is averaged out in the structure that is given."]}, "run_times": {"this_property": ["r²SCAN single point with electric field gradients, 2 runs (36 atoms, spin-polarised): 3.4 min (48 k-points) and 5.8 min (96 k-points) on 16 vCPUs (AMD EPYC).", "r²SCAN single point (36 atoms, 60 k-points, spin-polarised): 6.1 min on 16 vCPUs (AMD EPYC).", "Together these used 4.1 vCPU-hours."]}}